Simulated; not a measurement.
{"formula": "SrNiRhSn2", "space_group": "P4/nmm", "property": "vacancy", "of": {"defect": "Sr vacancy", "charge": 0}, "method": {"name": "r²SCAN supercell, relaxed in a fixed cell", "program": "dft", "known_error": "In 25 pure metals the vacancy's energy was 0.3 eV from the measured one on average and up to 1.1 eV off; no alloy or metallic compound was checked, and of magnetic compounds only two oxides, whose O vacancies were 0.3 and 0.9 eV too high."}, "notes": ["It is in a supercell of 50 atoms that repeats every 10.0 Å.", "In the compound the chemical potential of Sr is at most its element's, and wherever it is lower, the vacancy costs less by as much.", "The values leave out spin–orbit coupling."], "values": {"formation_energy_with_its_atom_put_in_its_element_eV": 3.51, "the_same_with_no_atom_moved_eV": 3.64, "element_as": "fcc Sr (space group Fm-3m, ferromagnetic in r²SCAN, unlike the real metal; the moments lower that metal by about 8 meV per Sr atom)", "change_of_net_moment_muB": 0.0}, "structure": {"origin_choice": 2, "cell": {"a": 4.472, "c": 10.631}, "sites": [["Sr", "2c", 0.25, 0.25, 0.2476], ["Ni", "2c", 0.25, 0.25, 0.6248], ["Rh", "2a", 0.75, 0.25, 0], ["Sn", "2b", 0.75, 0.25, 0.5], ["Sn", "2c", 0.25, 0.25, 0.8691]], "relaxed_in": "r²SCAN", "starting_structure": "a calculated one from the Open Quantum Materials Database"}, "ground_state": {"method": "r²SCAN", "program": "dft", "energy_above_hull_meV_per_atom": 0, "magnetic_order": "none"}, "notes_on_the_results": {"notes": ["Relaxing moves the nearest atoms: 9 Sn by between 0.09 Å inwards and 0.03 Å outwards; 5 Ni by 0.02 Å outwards on average; 4 Rh by 0.02 Å outwards.", "A learned potential (PET-OMat) gave DFT its first guess, and found no other low minimum by pushing the atoms around this vacancy."]}, "run_times": {"this_property": ["The learned potential PET-OMat, relaxations of a supercell with a vacancy (49 atoms, 1 defect position): 34 s on 16 vCPUs (AMD EPYC).", "r²SCAN relaxation in a fixed cell, 2 runs (18 k-points, 4 steps): 53 s (49 atoms) and 64 s (50 atoms) on 16 vCPUs (AMD EPYC).", "r²SCAN single point, 4 runs (49 atoms): from 47 s (18 k-points) to 4.8 min (144 k-points) on 16 vCPUs (AMD EPYC), summing to 8.9 min.", "r²SCAN single point, 2 runs (10 atoms): 23 s (90 k-points) and 2.0 min (720 k-points) on 4 vCPUs (Intel Xeon).", "Together these used 3.2 vCPU-hours.", "Its runs, timed or not, include those on the perfect crystal, but not any shared ones behind its element's energy."]}}